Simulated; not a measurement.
{"formula": "Co4Pd3", "space_group": "I4/mmm", "property": "magnetocrystalline anisotropy and orbital moments", "method": {"name": "r²SCAN with spin–orbit coupling, in the projected form, by second variation, summed by tetrahedra", "program": "dft", "known_error": "On 20 ferromagnetic metals in our tests, given their measured structures and orders, it had the measured easy direction for 16 and the anisotropy constant within a factor of two for 10, but another order can reverse its sign. r²SCAN has no unique form for spins that can tilt. On 60 random magnets with small cells, in the DFT code but with smearing, older PAW data and coarser k-meshes, the spin–orbit part in its multicollinear form, which we trust less, differed from the projected form's by a median of 21%, and had the other sign for 6. In the projected form, second variation came within 10% of self-consistent runs for 56 of the 58 of those that had both."}, "notes": ["The anisotropy field is 2K/M, the magnetic hardness is √(K/μ₀M²), and the bound on the energy product is for a coercivity as large as that field.", "The anisotropy is for 0 K, and includes the dipolar energy. We haven't tested the orbital moments against measurements.", "An element's sites are numbered as they come in the structure.", "The remaining notes are on the crystal's structure and ground state.", "r²SCAN puts the magnetic metals Cr, Fe and Co too low in energy beside many of their compounds, so one that has been made can seem unstable, most of all where that element is among its competing phases.", "r²SCAN can give a metal moments that are too large, or that the real one lacks, and can choose the wrong order."], "structure": {"cell": {"a": 2.642, "c": 25.436}, "sites": [["Co", "4e", 0, 0, 0.1357], ["Co", "4e", 0, 0, 0.4261], ["Pd", "2a", 0, 0, 0], ["Pd", "4e", 0, 0, 0.2918]], "relaxed_in": "r²SCAN", "starting_structure": "a calculated one from the Alexandria database"}, "values": {"anisotropy_constant_MJ_per_m3": 0.78, "anisotropy_energy_meV_per_magnetic_atom": 0.11, "easy_axis": "c", "direction_is_clear_of_the_k_point_error": true, "anisotropy_field_T": 1.7, "magnetic_hardness_parameter": 0.87, "bound_on_the_energy_product_kJ_per_m3": 259, "spin_magnetisation_T": 1.14, "orbital_moments_μB": {"spins along c": {"Co1": 0.098, "Co2": 0.094, "Pd1": 0.03, "Pd2": 0.026}, "spins along a": {"Co1": 0.08, "Co2": 0.081, "Pd1": 0.034, "Pd2": 0.028}}}, "ground_state": {"method": "r²SCAN", "program": "dft", "energy_above_hull_meV_per_atom": 46, "magnetic_order": "ferromagnetic"}, "notes_on_the_results": {"notes": ["Spin–orbit coupling is added to the collinear state by second variation. In r²SCAN the spin moments within atomic spheres are Co1 2.10, Co2 2.07, Pd1 0.33, Pd2 0.27 μB. The magnetic atoms are taken to be those of Co1 and Co2.", "The easy axis is c. Spins at right angles to it, along a, cost 0.108 meV per magnetic atom more, so K = 0.78 MJ/m³, to within about 0.02 from the k-points and how they are summed.", "In meV per magnetic atom, the energy along a less that along c is made of +0.142 from spin–orbit coupling in second variation with smearing, −0.004 from removing the smearing and −0.029 from the dipolar fields between the atoms (without a sample's shape). Half the change in each element's spin–orbit energy is Co +0.267, Pd −0.129. That splits what two elements cause together equally between them, and would add up to the first part if second order were exact.", "Orbital moments are means over a site's atoms, projected on orthogonalised (Löwdin) atomic orbitals, in second variation, and positive where parallel to the atom's spin.", "The dipolar part is summed over the spin density of the run without spin–orbit coupling. It leaves out each atom's field on itself, taking an atom to be all the points that lie nearest to it.", "In its projected form, r²SCAN sees the spin density only along the direction that is being tested, so a tilt of the spins away from that direction has no exchange field.", "The finest k-mesh has 3,136 points. The directions' energies are summed on it by tetrahedra, which have no smearing but converge more slowly with the k-mesh. The density, the spin and orbital moments and the elements' shares have a Gaussian smearing of 0.1 eV. The PAW data and the cutoff, of 561 eV, are the defaults of the DFT code."]}, "run_times": {"this_property": ["r²SCAN single point (7 atoms, 392 k-points, spin-polarised): 19 s on 4 vCPUs (Intel Xeon).", "NumPy and SciPy, dipolar sum over the spin density: 3 s on 4 vCPUs (Intel Xeon).", "r²SCAN single point with force-theorem magnetic anisotropy, continued from the converged state, 2 runs (7 atoms, 392 k-points, spin-polarised): 53 s and 2.4 min (3,136-point k-mesh for the non-self-consistent bands) on 4 vCPUs (Intel Xeon).", "Together these used 15 vCPU-minutes."]}}